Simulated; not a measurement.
{"formula": "HgCoBr4", "space_group": "P-42c", "property": "band gap", "method": {"name": "HSE06, without phonons or spin–orbit coupling, but for the values that name the coupling", "program": "dft", "known_error": "In our tests on 44 magnetic insulators of 3d metals, HSE06 missed the measured gap, mostly an edge of absorption, by 0.7 eV on average, and was usually too wide."}, "notes": ["Excitations within a partly filled d shell can absorb light far below this gap.", "That is with the moments along c, and is only an estimate, since a magnet's band edges may be other states in the two methods.", "The remaining notes are on the crystal's structure and ground state.", "r²SCAN+U+rVV10 can choose the wrong magnetic order, or give one to a crystal that really has none."], "caution": "The crystal's structure or ground state is in some doubt; see the notes after the results.", "values": {"band_gap_eV": 2.85, "gap_type": "direct", "valence_top_at": "Γ", "conduction_bottom_at": "Γ", "least_direct_gap_eV": 2.85, "band_gap_with_spin_orbit_eV": 2.81, "sizes_of_the_largest_moments_within_atomic_spheres_μB": {"Co": 2.62}}, "structure": {"cell": {"a": 5.78, "c": 11.129}, "sites": [["Hg", "2e", 0, 0, 0], ["Co", "2b", 0.5, 0, 0.25], ["Br", "8n", 0.2663, 0.2704, 0.6322]], "relaxed_in": "r²SCAN+U+rVV10 (U = 2.3 eV on Co)", "starting_structure": "a calculated one from the Alexandria database"}, "ground_state": {"method": "r²SCAN+U+rVV10", "program": "dft", "energy_above_hull_meV_per_atom": 50, "band_gap_eV": 2.09, "band_gap_with_spin_orbit_eV": 2.05, "magnetic_order": "ferromagnetic", "kind_of_order_is_decided_in_this_method": false}, "notes_on_the_results": {"notes": ["Both edges belong to the majority spin.", "The gap with spin–orbit coupling is HSE06's, less the 0.04 eV that the coupling takes from the gap in r²SCAN+U+rVV10 on this structure.", "The remaining notes are on the crystal's structure and ground state.", "The magnetic order is undecided, since the lowest states are too close to rank with confidence.", "The gap depends on the order: in r²SCAN+U+rVV10 and on the same k-points, another state, with opposed spins and no net moment, has a gap that is 0.19 eV wider."]}, "run_times": {"this_property": ["HSE06 single point with band energies (12 atoms, 18 k-points, bands at 4 k-points, spin-polarised): 38 s on 16 vCPUs (Intel Xeon)."]}}